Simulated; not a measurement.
{"formula": "YScCmSbO7", "space_group": "Imma", "property": "electric field gradients and quadrupole couplings", "method": {"name": "r²SCAN", "program": "dft", "known_error": "In our tests on 74 crystals, none a known magnet or with a U, 83 quadrupole couplings lay typically 10% from the measured ones, but small ones can be far off, and in four salts with nearly degenerate d orbitals Fe's Mössbauer splittings were mostly 1.6 to 3 times too large."}, "notes": ["The gradients are for atoms at rest. Vzz is the tensor's principal value of largest size. A coupling is the size of eQVzz/h, for the isotope's tabulated quadrupole moment Q (Stone, IAEA, INDC(NDS)-0833, 2021). A site's number counts its element's sites in the structure's order.", "Spin–orbit coupling is left out, which can move the gradients at and beside Cm and Sb. In our tests it moved some heavy elements' by next to nothing, and Bi's in Bi₂Se₃ by over half.", "The gradients are those of the magnetic state, whose order, uneven filling of the orbitals or slight distortion can give a site a gradient or an asymmetry that the structure's symmetry forbids. Where it makes a site's atoms differ, the largest is given. An NQR line leaves out the hyperfine field of that order, which would split it.", "The remaining notes are on the crystal's structure and ground state.", "Nearly all the compounds of Cm from which the hull is built are copies of like elements' compounds, so a missing competing phase is likelier than usual.", "The gap in r²SCAN is typically 20 to 30% too narrow, by our tests.", "With spin–orbit coupling a gap in r²SCAN is usually too narrow, so it needn't be nearer the real one than the gap without.", "r²SCAN can choose the wrong magnetic order, or give one to a crystal that really has none."], "caution": "Some of these results are doubtful; see the notes after them.", "structure": {"cell": {"a": 7.355, "b": 7.441, "c": 10.399}, "sites": [["Y", "4c", 0.25, 0.25, 0.25], ["Sc", "4d", 0.25, 0.25, 0.75], ["Cm", "4a", 0, 0, 0], ["Sb", "4b", 0, 0, 0.5], ["O", "4e", 0, 0.25, 0.1359], ["O", "4e", 0, 0.25, 0.4305], ["O", "4e", 0, 0.25, 0.8453], ["O", "16j", 0.1974, 0.0293, 0.6263]], "relaxed_in": "r²SCAN", "starting_structure": "a guess, made by putting other elements into another crystal's structure, with its cell estimated from like compounds, by learned potentials and a fit to DFT's volumes"}, "values": {"sites": {"Y": {"Vzz_1e21_V_per_m2": -15.0, "asymmetry": 0.44}, "Sc": {"Vzz_1e21_V_per_m2": 4.8, "asymmetry": 0.45, "isotope": "45Sc", "quadrupole_coupling_size_MHz": 25.6, "highest_NQR_line_MHz": 5.36}, "Cm": {"Vzz_1e21_V_per_m2": null}, "Sb": {"Vzz_1e21_V_per_m2": 11.3, "asymmetry": 0.31, "Vzz_axis": "at 80° to its shortest bond (to O)", "isotope": "121Sb", "quadrupole_coupling_size_MHz": 149, "highest_NQR_line_MHz": 43.8}, "O1": {"Vzz_1e21_V_per_m2": -0.71, "asymmetry": 0.97, "isotope": "17O", "quadrupole_coupling_size_MHz": 0.437, "highest_NQR_line_MHz": 0.116}, "O2": {"Vzz_1e21_V_per_m2": -7.33, "asymmetry": 0.89, "isotope": "17O", "quadrupole_coupling_size_MHz": 4.54, "highest_NQR_line_MHz": 1.22}, "O3": {"Vzz_1e21_V_per_m2": -1.82, "asymmetry": 0.82, "isotope": "17O", "quadrupole_coupling_size_MHz": 1.12, "highest_NQR_line_MHz": 0.306}, "O4": {"Vzz_1e21_V_per_m2": 7.33, "asymmetry": 0.18, "isotope": "17O", "quadrupole_coupling_size_MHz": 4.54, "highest_NQR_line_MHz": 1.35}}}, "ground_state": {"method": "r²SCAN", "program": "dft", "energy_above_hull_meV_per_atom": 0, "magnetic_order": "antiferromagnetic"}, "notes_on_the_results": {"notes": ["In 10²¹ V/m², Vzz comes out as +31.2 (asymmetry 0.83) at Cm. That isn't given as a value, since the f shell may be partly filled, and this calculation can't be relied on for which of its orbitals are filled.", "By Löwdin's projections, Sb's p orbital along the axis of Vzz holds 0.59 electrons, and the two across it 0.60 each on average. These counts move charge from anions to cations, so they compare only between sites with like neighbours, and to about 0.03 electron. In our tests an imbalance of under 0.2 electron followed the gradient poorly.", "Where the asymmetry is near 1, Vzz's sign and axis say little."]}, "run_times": {"this_property": ["r²SCAN single point with electric field gradients (22 atoms, 5×5×5 k-mesh, spin-polarised): 23 s on 16 vCPUs (AMD EPYC).", "r²SCAN single point (22 atoms, 5×5×5 k-mesh, spin-polarised): 45 s on 16 vCPUs (Intel Xeon).", "Together these used 18 vCPU-minutes."]}}